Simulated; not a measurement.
{"formula": "Rb2CePaSe4", "space_group": "P2/m", "property": "plasma frequency and Fermi velocity", "method": {"name": "r²SCAN+rVV10", "program": "The DFT code and BoltzTraP2 26.3.1", "known_error": "In our tests on 28 metals, its plasma frequencies missed the measured ones by 13% in the median and were mostly too high, most of all in the magnets Fe and FeSn, at 1.7 and 2.6 times the measured."}, "notes": ["BoltzTraP2 interpolated the bands from 588 irreducible k-points. The sums over the Fermi surface are at 300 K, without spin–orbit coupling. The plasma frequency is Drude's, unscreened. All electrons are taken to have one mean free path λ, which isn't calculated. Correlations that make electrons heavier are left out.", "In reality an actinide's 5f bands are much changed by spin–orbit coupling and by correlation, which are left out, so these figures are only a rough guide wherever those bands reach the Fermi level.", "These are the figures of the magnetic order that is given, and can change much with that order.", "Where Ce's 4f states lie at the Fermi level, their correlation can make the real velocity and plasma frequency far lower.", "The remaining notes are on the crystal's structure and ground state.", "Few compounds of Pa have been made, so a missing competing phase is likelier than usual.", "r²SCAN leaves the 4f electron of trivalent Ce at the Fermi level, which can make an insulator a metal. A partly filled 4f shell has several states in r²SCAN, and a calculation can end in one that is up to 0.1 eV per atom above the lowest.", "A partly filled 5f shell has several states in r²SCAN, and a calculation can end in one that is up to 0.1 eV per atom above the lowest, with another gap and another ranking of the magnetic orders.", "r²SCAN puts the filled 5f levels of protactinium too high and the empty ones too low, which can close a gap, and then makes its magnetic order unreliable.", "r²SCAN+rVV10 can give a metal moments that are too large, or that the real one lacks, and can choose the wrong order."], "caution": "The crystal's structure or ground state is in some doubt; see the notes after the results.", "structure": {"cell": {"a": 7.521, "b": 4.311, "c": 8.31, "beta": 107.44}, "sites": [["Rb", "1a", 0, 0, 0], ["Rb", "1e", 0.5, 0.5, 0], ["Ce", "1f", 0, 0.5, 0.5], ["Pa", "1g", 0.5, 0, 0.5], ["Se", "2m", 0.2417, 0, 0.7049], ["Se", "2n", 0.2718, 0.5, 0.2968]], "relaxed_in": "r²SCAN+rVV10", "starting_structure": "a calculated one from the Alexandria database"}, "values": {"plasma_frequency_eV": 0.86, "rms_fermi_velocity_1e5_m_per_s": 1.7, "resistivity_times_mean_free_path_1e-16_ohm_m2": 121, "lowest_plasma_frequency_eV": 0.75, "highest_plasma_frequency_eV": 0.97, "resistivity_times_mean_free_path_along_best_axis_1e-16_ohm_m2": 89.7, "resistivity_times_mean_free_path_along_worst_axis_1e-16_ohm_m2": 166, "spin_polarisation_of_current_percent": 98}, "ground_state": {"method": "r²SCAN+rVV10", "program": "dft", "energy_above_hull_meV_per_atom": 25, "magnetic_order": "ferromagnetic", "kind_of_order_is_decided_in_this_method": false}, "notes_on_the_results": {"notes": ["The plasma frequency is 0.97 eV along b, 0.83 at 4° from the normal to the bc plane and 0.75 at 4° from c, with a root mean square of 0.86.", "The resistivity times λ is 89.7 × 10⁻¹⁶ Ω m² along b, 132 normal to the bc plane and 166 along c, with a harmonic mean of 121.", "The mean plasma frequency is 0.85 eV for the majority spin and 0.09 eV for the minority spin, which add in squares. In these sums the two spins have 0.31 and 0.00 states per eV and atom. With one relaxation time, the current's spin polarisation is 98%, in favour of the majority spin.", "The remaining notes are on the crystal's structure and ground state.", "The ground state's moments on protactinium are the spins alone, without the orbital moments that spin–orbit coupling brings. The real moments on protactinium, and their order, may be quite different, or they may vanish.", "The magnetic order is undecided, since the lowest states are too close to rank with confidence.", "Spin–orbit coupling takes the ground state's density of states at the Fermi level from 0.39 to 0.51 per eV per atom."]}, "run_times": {"this_property": ["r²SCAN+rVV10 single point with band energies, 5 runs (8 atoms, 336 k-points, spin-polarised): from 3.9 min to 6.4 min (both of those: bands at 320 k-points) on 16 vCPUs (Intel Xeon), summing to 26 min.", "BoltzTraP2, band interpolation and Boltzmann transport, 3 runs (8 atoms, 9 bands): from 3 s (88 irreducible k-points) to 6 s (588 irreducible k-points) on 4 vCPUs (AMD EPYC), summing to 12 s.", "Together these used 7.1 vCPU-hours."]}}